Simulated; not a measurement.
{"formula": "CsKGeSeS2", "space_group": "C2/m", "property": "band gap", "method": {"name": "HSE06, without phonons or spin–orbit coupling, but for the values that name the coupling", "program": "dft", "known_error": "In our tests on 150 semiconductors to which it gave 1 to 4 eV, HSE06 missed the measured gap by 0.3 eV on average, and was up to about 1 eV too narrow in ionic ones."}, "notes": ["Coordinates of k are in the reciprocal axes of the conventional cell."], "structure": {"cell": {"a": 13.661, "b": 6.949, "c": 9.987, "beta": 127.52}, "sites": [["Cs", "4i", 0.2087, 0, 0.8327], ["K", "4i", 0.422, 0, 0.6365], ["Ge", "4i", 0.1235, 0, 0.1882], ["Se", "4i", 0.1185, 0, 0.4133], ["S", "4g", 0, 0.2412, 0], ["S", "4i", 0.3042, 0, 0.2472]], "relaxed_in": "r²SCAN+rVV10", "starting_structure": "a calculated one from the Open Quantum Materials Database"}, "values": {"band_gap_eV": 2.94, "gap_type": "indirect", "valence_top_at": "zone-boundary point k = (1, 0, 0)", "conduction_bottom_at": "zone-boundary point k = (1, 0, −0.5)", "least_direct_gap_eV": 3.14, "least_direct_gap_at": "zone-boundary point k = (1, 0, −0.5)", "band_gap_with_spin_orbit_eV": 2.92}, "ground_state": {"method": "r²SCAN+rVV10", "program": "dft", "energy_above_hull_meV_per_atom": 0, "band_gap_eV": 2.26, "magnetic_order": "none"}, "notes_on_the_results": {"notes": ["The gap with spin–orbit coupling is HSE06's, less the 0.02 eV that the coupling takes from the gap in r²SCAN on this structure."]}, "run_times": {"this_property": ["HSE06 single point with band energies (12 atoms, 36 k-points, bands at 3 k-points): 50 s on 16 vCPUs (Intel Xeon).", "r²SCAN single point, 2 runs (12 atoms): 13 s (36 k-points) and 37 s (108 k-points) on 4 vCPUs (Intel Xeon).", "r²SCAN single point with band energies (12 atoms, 36 k-points, bands at 62 k-points): 13 s on 16 vCPUs (Intel Xeon).", "r²SCAN single point with band energies (12 atoms, 36 k-points, bands at 10 k-points): 9 s on 4 vCPUs (AMD EPYC).", "r²SCAN+SOC single point with band energies (12 atoms, 36 k-points, with a search for the band edges over many further k-points): 23 s on 16 vCPUs (Intel Xeon).", "Together these used 27 vCPU-minutes.", "Of these, the runs added for a study of the band edges with spin–orbit coupling (methods run: r²SCAN, r²SCAN+SOC) used 14 vCPU-minutes.", "A calculation may also rest on runs that weren't added for it."]}}